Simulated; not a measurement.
{"formula": "HfO2", "crystal": "monoclinic HfO2", "space_group": "P2_1/c", "property": "how much a point defect lowers the lattice thermal conductivity", "of": {"defect": "Al on Hf's site", "site": "4e (0.2237, 0.0417, 0.2922)", "charge": -1, "unpaired_electrons": 0, "guest's_distance_from_that_site_in_r²SCAN_Å": 0.25, "masses_amu": {"Al": 27.0, "Hf": 178.5}, "1e20_per_cm3_as_percent_of_the_atoms": 0.11}, "series": ["Defects on Hf's site in monoclinic HfO2, at a charge of −1, as scatterers of heat", "Al on Hf's site in monoclinic HfO2, at each charge, as a scatterer of heat", "Al on Hf's site in different crystals, at a charge of −1, as a scatterer of heat"], "method": {"programs": "VASP 6.6.1 for the forces, phono3py 4.13 for three-phonon scattering and the Boltzmann equation, FourPhonon 1.3 for four-phonon scattering, and our own scripts for the sum over the three lowest branches, isotope scattering (by Tamura's formula), relaxations, force constants and T-matrix", "steps": ["The defect's spin and starting structure were taken from a separate search of ours in VASP, among several structures. By that search's energies in r²SCAN, set against HSE06's band edges, this is its stable charge for Fermi levels from 1.15 to 5.68 eV above the valence-band top, in a gap of 5.68 eV.", "It was relaxed in r²SCAN in supercells of 72 and 144 sites, and from r²SCAN's structure in HSE06 and in PBEsol in 72, each at that method's own lattice constants, in a uniform background charge. Its distances and stretching constants are given for the large supercell in r²SCAN, and for the small one in the other two.", "In each of those, force constants were calculated for the guest and its first neighbours, and for any far-moved or spin-bearing atoms and their neighbours, by moves of ±0.02 Å, with symmetry used for equivalent atoms. In r²SCAN's small supercell that was done for the nearest 14 atoms, out to about the second neighbours, and every method takes the outer ones' part from there. In r²SCAN's large supercell it was also done for 6 atoms at the ends of the bonds beyond those that the strain weakens most, and every method takes their part from there. HSE06 and PBEsol take the change from the small supercell to the large one from r²SCAN. Further out, to about 9 Å, the change in the force constants comes from the defect's strain and the pure crystal's third-order constants.", "Each phonon's rate of scattering is the T-matrix's, which holds to all orders for one defect in an endless crystal (after Mingo and others, 2010). It's averaged over the defect's orientations, multiplied by the concentration, and added to the phonon's other rates. A rate that is given for a frequency is a weighted mean over the phonons within about 12% of it, each scaled to it as the fourth power (or within about 20% and as the square, for the pure crystal's). So near a sharp resonance it can be far from the rate at that very frequency. Mass and bonds interfere, so their separate parts don't add up to the whole. A resonance here is a frequency at which one scattering channel's phase shift rises through an odd multiple of π/2, where that channel scatters as strongly as it can. It may be sharp or very broad, and is counted only if the shift goes on by at least 0.1π before it falls back. The shifts are found with the crystal's spectrum smoothed over about 0.2% of its highest frequency, so a resonance that needs a sharper feature of that spectrum, such as a flat band's edge, isn't counted. In 200 tests on coarser grids of frequencies and wavevectors, 96% gave the same result within 3%. In the others the lowest resonance moved by up to 60%, or was found on only one grid.", "The pure crystal was relaxed in each method, at 0 K and with no thermal expansion. HSE06's was relaxed in r²SCAN with the hybrid's change in the forces and stress added, as found in a supercell of 72 atoms.", "Its harmonic force constants come from moving each atom by ±0.02 Å, in r²SCAN in a supercell of 144 atoms. HSE06's and PBEsol's are those, plus the method's own difference from r²SCAN in 72 atoms. Each supercell has one k-point, away from Γ, and a cutoff of 420 eV. The dipoles' long-range part has VASP's Born charges in PBEsol, and the electronic permittivity in r²SCAN from our DFT code. It's multiplied by 1.03 in HSE06 and 0.92 in PBEsol, as fitted to their distant force constants.", "Its third- and fourth-order constants were fitted to the forces in small, randomly shaken supercells, in r²SCAN and in PBEsol. HSE06 has no fit of its own. It takes r²SCAN's, with the third order multiplied by 1.02, the ratio of the two methods' cubic forces in one shaken supercell.", "The conductivity is the lattice's alone, with three-phonon, four-phonon and natural isotope scattering, and is a mean over directions unless one is named. Relaxation times were summed over a mesh of 2,197 wavevectors, except in the three lowest branches, which our own script summed over 6,000 distinct ones that crowd towards Γ. There the three- and four-phonon rates are interpolated, with the three-phonon ones near Γ calculated on meshes two and four times as fine. For longer waves than were calculated, both are taken to fall as the square of the frequency. What the full solution of the Boltzmann equation adds to the relaxation times' result was taken from a mesh of 125 wavevectors, and the tunnelling between branches was added."], "known_error": "This method missed our pass mark against measurements at 300 K. For 11 impurities that give few free carriers, r²SCAN's added thermal resistivity is typically off by a factor of 1.6, either way, where the mark was 1.5. The worst three are off by 2.5 to 3, and the conductivity itself typically by 22%. Of 21 pairs of their samples that differ clearly, 15 are in the right order. A twelfth impurity gave no result. No oxide is in that check. It's much worse for dopants that give free carriers. For five in Si, 3C-SiC and GaN, the measured added resistivity is typically four times r²SCAN's, and can be far more, probably because the carriers' own scattering is left out. So these values aren't those of a crystal with that many free carriers. The change in the force constants is cut off beyond the nearest atoms, in every method alike. Against r²SCAN's own forces for a frozen sound wave, on ten dopants, that put the bonds' part of the scattering off by about 10% in the middle of the acoustic band, and by a typical factor of 1.5 (2.7 at worst) at the lowest frequencies tested, either way. Against published calculations of 12 defects, r²SCAN's added resistivity is within 40% for nine. For three shallow dopants it's about two to four times smaller than theirs, which we haven't explained."}, "results": {"r²SCAN": {"mean_conductivity_at_300_K_without_free_carriers_W_per_m_K": {"pure": 13.1, "1e17 per cm³": 13.1, "1e18 per cm³": 13.1, "1e19 per cm³": 12.8, "1e20 per cm³": 11.3, "1e21 per cm³": 6.6}, "defects_per_cm3_that_lower_it_by": {"a tenth": 6.6e+19, "half": "over 1e21"}, "with_1e20_defects_per_cm3": {"fall_at_300_K_percent": 14, "added_thermal_resistivity_at_300_K_m_K_per_kW": 12, "conductivity_at_300_K_with_part_of_the_scattering_W_per_m_K": {"the change of mass alone": 12.3, "the change of the bonds alone": 10.6}, "other_conductivities_W_per_m_K": {"along a, at 300 K": {"pure": 13.1, "with_defects": 11.3}, "along b, at 300 K": {"pure": 14.9, "with_defects": 12.7}, "across a and b, at 300 K": {"pure": 11.2, "with_defects": 9.77}, "at 200 K": {"pure": 21.7, "with_defects": 16.9}, "at 400 K": {"pure": 9.51, "with_defects": 8.58}, "at 600 K": {"pure": 6.32, "with_defects": 5.94}, "with boundaries that limit free paths to 20 nm, at 300 K": {"pure": 5.41, "with_defects": 4.78}, "with boundaries that limit free paths to 100 nm, at 300 K": {"pure": 8.42, "with_defects": 7.17}, "with boundaries that limit free paths to 1000 nm, at 300 K": {"pure": 11.4, "with_defects": 9.65}}, "below_which_half_of_the_heat_is_carried_by_relaxation_times_at_300_K": {"frequency_THz": {"pure": 2.3}, "free_path_nm": {"pure": 41}}, "mean_scattering_rates_of_phonons_at_300_K_per_ns": {"1.5 THz": {"by_the_defects": 3.0, "by_their_mass_alone": 0.73, "by_their_bonds_alone": 3.7, "in_the_pure_crystal": 40}, "2 THz": {"by_the_defects": 9.5, "by_their_bonds_alone": 24, "in_the_pure_crystal": 61}, "3 THz": {"by_the_defects": 51, "by_their_mass_alone": 13, "by_their_bonds_alone": 82, "in_the_pure_crystal": 120}, "4 THz": {"by_the_defects": 69, "by_their_mass_alone": 37, "by_their_bonds_alone": 65, "in_the_pure_crystal": 180}, "6 THz": {"by_the_defects": 76, "by_their_mass_alone": 51, "by_their_bonds_alone": 69, "in_the_pure_crystal": 330}, "8 THz": {"by_the_defects": 120, "by_their_mass_alone": 19, "by_their_bonds_alone": 89, "in_the_pure_crystal": 670}}}, "lowest_resonance": {"frequency_THz": 4.5}, "the_guest's_neighbours": [{"to": "1 O", "distance_Å": 1.85, "stretching_constant_eV_per_Å2": 5.9}, {"to": "1 O", "stretching_constant_eV_per_Å2": 2.5}, {"to": "1 O"}, {"to": "1 O", "stretching_constant_eV_per_Å2": -1.4}, {"to": "1 O", "distance_Å": 2.08, "stretching_constant_eV_per_Å2": -1.8}, {"to": "1 O", "distance_Å": 2.09}, {"to": "1 O", "distance_Å": 2.77, "stretching_constant_eV_per_Å2": -1.8}], "Hf's_neighbours_in_the_pure_crystal": [{"to": "1 O", "distance_Å": 2.03, "stretching_constant_eV_per_Å2": 7.6}, {"to": "1 O", "distance_Å": 2.04, "stretching_constant_eV_per_Å2": 6.7}, {"to": "2 O", "distance_Å": 2.13, "stretching_constant_eV_per_Å2": 4.0}, {"to": "1 O", "distance_Å": 2.15, "stretching_constant_eV_per_Å2": 3.6}, {"to": "1 O", "distance_Å": 2.22, "stretching_constant_eV_per_Å2": 0.2}, {"to": "1 O", "distance_Å": 2.24}], "principal_stiffnesses_against_moving_that_atom_alone_eV_per_Å2": {"Al": [10.1, 11.8, 16.6], "Hf in the pure crystal": [23.6, 24.7, 25.1]}}, "HSE06": {"mean_conductivity_at_300_K_without_free_carriers_W_per_m_K": {"pure": 13.0, "1e17 per cm³": 13.0, "1e18 per cm³": 13.0, "1e19 per cm³": 12.8, "1e20 per cm³": 11.2, "1e21 per cm³": 6.45}, "defects_per_cm3_that_lower_it_by": {"a tenth": 6.3e+19, "half": 9.7e+20}, "with_1e20_defects_per_cm3": {"fall_at_300_K_percent": 14, "added_thermal_resistivity_at_300_K_m_K_per_kW": 13, "conductivity_at_300_K_with_part_of_the_scattering_W_per_m_K": {"the change of mass alone": 12.2, "the change of the bonds alone": 10.4}, "other_conductivities_W_per_m_K": {"along a, at 300 K": {"pure": 13.2, "with_defects": 11.3}, "along b, at 300 K": {"pure": 14.6, "with_defects": 12.4}, "across a and b, at 300 K": {"pure": 11.4, "with_defects": 9.83}, "at 200 K": {"pure": 21.7, "with_defects": 16.7}, "at 400 K": {"pure": 9.49, "with_defects": 8.51}, "at 600 K": {"pure": 6.31, "with_defects": 5.92}, "with boundaries that limit free paths to 20 nm, at 300 K": {"pure": 5.4, "with_defects": 4.76}, "with boundaries that limit free paths to 100 nm, at 300 K": {"pure": 8.4, "with_defects": 7.11}, "with boundaries that limit free paths to 1000 nm, at 300 K": {"pure": 11.3, "with_defects": 9.55}}, "below_which_half_of_the_heat_is_carried_by_relaxation_times_at_300_K": {"frequency_THz": {"pure": 2.3}, "free_path_nm": {"pure": 41}}, "mean_scattering_rates_of_phonons_at_300_K_per_ns": {"1.5 THz": {"by_the_defects": 3.3, "by_their_mass_alone": 0.71, "by_their_bonds_alone": 4.8, "in_the_pure_crystal": 40}, "2 THz": {"by_the_defects": 11, "by_their_bonds_alone": 42, "in_the_pure_crystal": 61}, "3 THz": {"by_the_defects": 54, "by_their_mass_alone": 13, "by_their_bonds_alone": 79, "in_the_pure_crystal": 120}, "4 THz": {"by_the_defects": 69, "by_their_mass_alone": 37, "by_their_bonds_alone": 65, "in_the_pure_crystal": 190}, "6 THz": {"by_the_defects": 73, "by_their_mass_alone": 51, "by_their_bonds_alone": 71, "in_the_pure_crystal": 330}, "8 THz": {"by_the_defects": 120, "by_their_mass_alone": 20, "by_their_bonds_alone": 90, "in_the_pure_crystal": 670}}}, "lowest_resonance": {"frequency_THz": 4.4}, "the_guest's_neighbours": [{"to": "1 O", "distance_Å": 1.85, "stretching_constant_eV_per_Å2": 5.3}, {"to": "1 O"}, {"to": "1 O", "stretching_constant_eV_per_Å2": 0.9}, {"to": "2 O"}, {"to": "1 O"}, {"to": "1 O", "distance_Å": 2.78, "stretching_constant_eV_per_Å2": -1.8}], "Hf's_neighbours_in_the_pure_crystal": [{"to": "1 O", "distance_Å": 2.03, "stretching_constant_eV_per_Å2": 7.2}, {"to": "1 O", "distance_Å": 2.04, "stretching_constant_eV_per_Å2": 6.5}, {"to": "2 O", "distance_Å": 2.12, "stretching_constant_eV_per_Å2": 4.0}, {"to": "1 O", "distance_Å": 2.15, "stretching_constant_eV_per_Å2": 3.6}, {"to": "1 O", "distance_Å": 2.22, "stretching_constant_eV_per_Å2": -0.2}, {"to": "1 O", "distance_Å": 2.23, "stretching_constant_eV_per_Å2": 1.0}], "principal_stiffnesses_against_moving_that_atom_alone_eV_per_Å2": {"Al": [10.0, 11.7, 16.4], "Hf in the pure crystal": [24.0, 25.2, 25.5]}}, "PBEsol": {"mean_conductivity_at_300_K_without_free_carriers_W_per_m_K": {"pure": 13.2, "1e17 per cm³": 13.2, "1e18 per cm³": 13.2, "1e19 per cm³": 13.0, "1e20 per cm³": 11.4, "1e21 per cm³": 6.58}, "defects_per_cm3_that_lower_it_by": {"a tenth": 6.5e+19, "half": 9.9e+20}, "with_1e20_defects_per_cm3": {"fall_at_300_K_percent": 14, "added_thermal_resistivity_at_300_K_m_K_per_kW": 12, "conductivity_at_300_K_with_part_of_the_scattering_W_per_m_K": {"the change of mass alone": 12.4, "the change of the bonds alone": 10.7}, "other_conductivities_W_per_m_K": {"along a, at 300 K": {"pure": 13.0, "with_defects": 11.2}, "along b, at 300 K": {"pure": 15.4, "with_defects": 13.1}, "across a and b, at 300 K": {"pure": 11.3, "with_defects": 9.78}, "at 200 K": {"pure": 22.2, "with_defects": 17.2}, "at 400 K": {"pure": 9.56, "with_defects": 8.6}, "at 600 K": {"pure": 6.33, "with_defects": 5.95}, "with boundaries that limit free paths to 20 nm, at 300 K": {"pure": 5.37, "with_defects": 4.74}, "with boundaries that limit free paths to 100 nm, at 300 K": {"pure": 8.44, "with_defects": 7.17}, "with boundaries that limit free paths to 1000 nm, at 300 K": {"pure": 11.4, "with_defects": 9.68}}, "below_which_half_of_the_heat_is_carried_by_relaxation_times_at_300_K": {"frequency_THz": {"pure": 2.3}, "free_path_nm": {"pure": 42}}, "mean_scattering_rates_of_phonons_at_300_K_per_ns": {"1.5 THz": {"by_the_defects": 3.5, "by_their_mass_alone": 0.76, "by_their_bonds_alone": 4.5, "in_the_pure_crystal": 40}, "2 THz": {"by_the_defects": 11, "by_their_mass_alone": 2.3, "by_their_bonds_alone": 30, "in_the_pure_crystal": 60}, "3 THz": {"by_the_defects": 49, "by_their_mass_alone": 12, "by_their_bonds_alone": 74, "in_the_pure_crystal": 120}, "4 THz": {"by_the_defects": 67, "by_their_mass_alone": 38, "by_their_bonds_alone": 62, "in_the_pure_crystal": 180}, "6 THz": {"by_the_defects": 77, "by_their_mass_alone": 51, "by_their_bonds_alone": 67, "in_the_pure_crystal": 320}, "8 THz": {"by_the_defects": 110, "by_their_mass_alone": 19, "by_their_bonds_alone": 85, "in_the_pure_crystal": 670}}}, "lowest_resonance": {"frequency_THz": 4.2}, "the_guest's_neighbours": [{"to": "1 O", "distance_Å": 1.86, "stretching_constant_eV_per_Å2": 5.4}, {"to": "1 O"}, {"to": "1 O"}, {"to": "2 O"}, {"to": "1 O"}, {"to": "1 O", "distance_Å": 2.73, "stretching_constant_eV_per_Å2": -1.8}], "Hf's_neighbours_in_the_pure_crystal": [{"to": "1 O", "distance_Å": 2.03, "stretching_constant_eV_per_Å2": 7.2}, {"to": "1 O", "distance_Å": 2.04, "stretching_constant_eV_per_Å2": 6.7}, {"to": "2 O", "distance_Å": 2.13, "stretching_constant_eV_per_Å2": 4.1}, {"to": "1 O", "distance_Å": 2.15, "stretching_constant_eV_per_Å2": 3.5}, {"to": "1 O", "distance_Å": 2.22, "stretching_constant_eV_per_Å2": 0.3}, {"to": "1 O", "distance_Å": 2.22, "stretching_constant_eV_per_Å2": 1.7}], "principal_stiffnesses_against_moving_that_atom_alone_eV_per_Å2": {"Al": [9.9, 10.9, 15.5], "Hf in the pure crystal": [23.0, 24.4, 24.5]}}}, "structure": {"host": {"cell_in_Å": {"r²SCAN": {"a": 5.09, "b": 5.158, "c": 5.266, "β": 99.473}, "HSE06": {"a": 5.091, "b": 5.147, "c": 5.263, "β": 99.523}, "PBEsol": {"a": 5.075, "b": 5.156, "c": 5.243, "β": 99.625}}, "sites_in_r²SCAN": [["Hf", "4e", 0.2237, 0.0417, 0.2922], ["O", "4e", 0.0523, 0.7422, 0.5209], ["O", "4e", 0.4295, 0.1655, 0.6568]], "starting_structure": "a measured one from the Crystallography Open Database"}, "the_guest's_place_in_r²SCAN_as_fractions_of_the_cell": [0.256, 0.023, 0.328], "nearby_atoms_in_r²SCAN_in_Å_from_the_guest_with_x_along_a_and_y_in_the_plane_of_a_and_b": [["Al", 0.0, 0.0, 0.0], ["O", 1.56, -1.0, 0.11], ["O", 0.62, 0.69, 1.69], ["O", 0.93, 1.48, -0.87], ["O", -1.59, 1.12, 0.69], ["O", -0.75, -1.2, -1.52], ["O", -1.14, -1.44, 1.01], ["O", -1.42, 1.29, -1.99], ["Hf", 2.33, -0.35, 1.97], ["Hf", -0.53, 2.21, 2.36], ["Hf", -2.72, -0.33, 1.94], ["Hf", -2.28, -2.42, -0.62], ["O", 1.17, -1.85, 2.7]]}, "notes": {"on all the methods": ["These values are for this defect alone, spread at random, with no clusters or precipitates. The higher concentrations may be far more than the crystal can dissolve.", "A charged defect comes with free carriers or with other defects that balance its charge, and their own scattering is left out, as is any heat that carriers conduct. For a shallow dopant, the free carriers can scatter more than the dopant does.", "The charge's pull on the ions is included only within the supercell. In 16 tests in r²SCAN, carrying it on to 11 Å by Coulomb's law typically raised the added resistivity by about 10% (from −4 to +21%), so it's probably a little low here, unless other charges screen that pull. The rates at the lowest frequencies typically rose by half, and at most nearly threefold, while some others fell. In 56 more tests it moved the lowest resonance by over 10% in about a tenth, and at most by a factor of two.", "Spin–orbit coupling is left out.", "In r²SCAN, the added resistivity at 1e20 per cm³ changes by 0.75% without the finest mesh of wavevectors, by relaxation times, and by 0.25% if the second neighbours' own force constants come from the strain alone.", "One of the pure crystal's shear moduli can be found from its long waves in two ways, which elasticity requires to agree. As speeds of sound, they differ by 9% in r²SCAN, probably from errors in the supercell's most distant force constants. ", "The fit of r²SCAN's third-order constants leaves 9.4% of the cubic forces unexplained, against 3 to 6% in most of our crystals, so the pure crystal's scattering is less sure.", "The pure crystal's own force constants and scattering rates were calculated once beforehand, in 731 core-hours, which the runs below leave out.", "VASP prints its BRMIX warning once in a charged cell's first, rough run, since that starts from neutral atoms' density. That one is harmless."]}, "run_times": ["r²SCAN relaxation in VASP (72 atoms): 711 s on 16 vCPUs (AMD EPYC).", "r²SCAN force constants in VASP, 3 runs (72 atoms): 1,632 to 1,884 s each on 16 vCPUs (AMD EPYC, Intel Xeon).", "the change in the force constants, and the supercell's stability, 5 runs: 1 to 2 s each on 4 vCPUs (AMD EPYC, Intel Xeon).", "r²SCAN relaxation in VASP, 2 runs (144 atoms): 340 to 1,800 s each on 32 vCPUs (AMD EPYC, Intel Xeon).", "r²SCAN force constants in VASP, 7 runs (144 atoms): 1,947 to 4,840 s each on 32 vCPUs (AMD EPYC, Intel Xeon).", "the T-matrix, and the Boltzmann equation in phono3py, 3 runs: 150 to 237 s each on 16 vCPUs (AMD EPYC, Intel Xeon).", "the scattering's phase shifts, for any resonances, 3 runs: 86 to 143 s each on 16 vCPUs (AMD EPYC, Intel Xeon).", "HSE06 relaxation in VASP (72 atoms): 1,020 s on 16 vCPUs (AMD EPYC).", "HSE06 force constants in VASP, 8 runs (72 atoms): 1,733 to 2,445 s each on 16 vCPUs (AMD EPYC, Intel Xeon).", "PBEsol relaxation in VASP (72 atoms): 110 s on 16 vCPUs (Intel Xeon).", "PBEsol force constants in VASP (72 atoms): 1,166 s on 16 vCPUs (AMD EPYC)."]}